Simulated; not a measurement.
{"material": "amorphous Zn₆₈W₂₀In₁₂ oxide", "nominal_atomic_percent": {"In": 4.88, "O": 59.35, "W": 8.13, "Zn": 27.64}, "how_its_cells_were_made": "The learned potential PET-MAD-S 1.6 cooled 6 melts of about 100 atoms (starting temperature 2500 to 4200 K) at 55 to 93 K/ps, with its pressure corrected to DFT's, to 45% of their starting temperature, and then to 300 K in a few ps. VASP, in r²SCAN+rVV10 without spin, then relaxed each glass's atoms and volume at 0 K. Springs kept the hot anions from pairing. So fast a quench leaves more disorder than a real glass has, and the composition may really crystallise or unmix.", "cell": "Number 5 of 6. One cell's values scatter about the glass's.", "atoms_in_the_cell": {"In": 4, "O": 57, "W": 8, "Zn": 27}, "structure": {"method": "A learned potential's quench, last relaxed in r²SCAN+rVV10 by our DFT code.", "cubic_cell_side_angstrom": 10.92, "positions_angstrom": {"In": [[4.92, 0.7, 10.12], [1.29, 3.87, 2.89], [10.49, 8.41, 3.32], [10.24, 3.84, 10.67]], "O": [[9.23, 7.23, 4.62], [2.81, 9.96, 0.97], [7.68, 8.08, 9.87], [6.39, 5.66, 10.28], [3.18, 4.54, 9.79], [7.92, 5.18, 1.52], [7.21, 2.38, 6.18], [10.58, 4.64, 1.69], [8.86, 9.75, 3.86], [6.06, 7.58, 1.41], [0.81, 1.93, 7.22], [10.86, 2.45, 4.12], [8.4, 9.01, 6.75], [8.33, 4.41, 4.11], [0.29, 5.76, 9.97], [3.92, 1.72, 0.73], [4.08, 8.56, 2.98], [3.26, 6.55, 4.78], [0.75, 5.54, 4.29], [8.6, 10.47, 0.38], [4.93, 4.61, 1.28], [2.4, 7.81, 8.64], [0.15, 0.56, 10.02], [8.04, 5.96, 7.42], [0.16, 7.6, 7.07], [3.12, 0.31, 3.75], [3.81, 7.53, 0.11], [4.5, 9.79, 8.97], [5.48, 10.09, 0.63], [0.98, 7.76, 2.02], [5.04, 7.04, 8.02], [6.06, 5.77, 3.29], [5.49, 2.53, 3.59], [10.45, 8.59, 10.16], [6.03, 1.28, 8.45], [10.53, 4.51, 6.64], [2.97, 1.3, 9.2], [8.43, 1.41, 3.54], [0.92, 3.0, 9.61], [10.9, 10.89, 2.63], [1.39, 10.31, 7.86], [6.56, 7.89, 4.79], [9.43, 2.33, 1.1], [9.03, 7.88, 1.62], [5.24, 4.19, 6.0], [2.29, 5.38, 1.84], [8.64, 3.6, 9.41], [2.45, 3.32, 4.62], [3.67, 9.01, 6.29], [1.5, 2.26, 1.51], [2.44, 5.18, 7.12], [5.55, 3.84, 8.45], [4.29, 1.71, 6.4], [10.37, 0.09, 5.57], [1.16, 8.69, 4.74], [6.42, 2.19, 0.16], [6.58, 10.62, 5.26]], "W": [[8.89, 8.75, 0.05], [6.29, 5.83, 1.2], [3.88, 8.47, 7.97], [4.21, 8.91, 1.18], [7.67, 9.24, 5.15], [5.7, 2.5, 7.14], [1.28, 1.0, 8.67], [10.08, 0.84, 3.99]], "Zn": [[0.5, 7.43, 8.96], [6.8, 3.7, 9.91], [9.01, 3.67, 2.47], [4.16, 5.18, 8.19], [8.0, 1.3, 0.43], [0.05, 1.07, 0.93], [9.06, 4.36, 7.76], [5.27, 2.67, 1.7], [6.37, 4.17, 4.45], [1.42, 6.53, 5.95], [0.98, 3.32, 5.94], [0.58, 6.26, 0.95], [3.75, 1.88, 4.54], [3.51, 4.74, 5.43], [1.46, 4.65, 8.7], [9.27, 7.16, 6.71], [9.91, 5.14, 4.92], [4.92, 7.14, 4.12], [2.89, 9.53, 4.47], [2.6, 2.88, 10.75], [6.91, 6.71, 8.7], [2.71, 0.78, 1.98], [2.09, 6.77, 3.26], [3.39, 5.65, 0.35], [6.77, 1.42, 4.46], [0.51, 9.45, 6.4], [7.88, 6.35, 3.61]]}}, "density": {"method": "The volume that VASP's r²SCAN+rVV10 gave after the learned potential's quench.", "known_error": "It was 4% from the measured density (root mean square) in 45 oxide glasses and dense films.", "g_per_cm3": 5.87}, "thermal_conductivity": {"method": "Calculated by the harmonic theory of Allen and Feldman, in r²SCAN+rVV10 without spin, by our plane-wave PAW DFT code. That relaxed the cell's atoms again at its volume, to 0.003 eV/Å, and found its force constants by perturbation theory, at 500 eV and Γ. They were interpolated to 4×4×4 wavevectors, with the long-ranged forces of the Born charges. A mode's diffusivity sums its couplings to the others by the heat flux, and we gave that sum's delta function a Gaussian's standard deviation of 0.95 meV, which is four spacings of the lower half of the modes. The modes have Bose–Einstein statistics, and the structure is frozen at every temperature. Anharmonicity, the long free paths of sound waves, any electrons' heat and a film's interfaces are left out.", "known_error": "It usually reads low, and it failed its check on films. For about 55 bulk oxide glasses at room temperature, it gave a median 0.8 of the measured value, and 0.65 to 1.1 for eight in ten. About a quarter of those were measured as diffusivities, which we multiplied by our own heat capacities. For 19 oxide and nitride films the median was 0.8 too, but that range was 0.5 to 1.6, and it predicted the changes between one laboratory's films no better than assuming none. In–Zn and In–Ga–Zn oxides read 0.45 to 0.75, and no oxide of Hf or Zr could be checked. Other temperatures are nearly unchecked, and the cold values can be much lower still, as Si₃N₄'s was at 100 K.", "at_300_k_w_per_m_k": 0.56, "along_x_y_and_z_at_300_k_w_per_m_k": [0.515, 0.561, 0.605], "by_temperature_w_per_m_k": {"100 K": 0.364, "150 K": 0.448, "200 K": 0.5, "250 K": 0.535, "300 K": 0.56, "400 K": 0.592, "500 K": 0.609, "600 K": 0.62}}, "dielectric_response": {"method": "Perturbation theory in r²SCAN+rVV10 by our DFT code, on a shifted 2×2×2 mesh, with the ions' part from the harmonic modes at Γ. One soft mode can dominate that part in a cell.", "known_error": "These weren't themselves checked against measurements. In 356 oxide cells both constants were a median 2% above those of a method in VASP, whose static constant erred by about 25% against measured oxides. That one was 1.6 to 1.8 times too high for five of nine films with much La or Zr, and only 0.4 to 0.6 of the four highest measured constants, those of Nb₂O₅, SrTa₂O₆, LaLuO₃ and a bismuth borate.", "electronic_dielectric_constant": 3.78, "static_dielectric_constant": 12.1, "mean_born_charges_e": {"In": 3.36, "O": -1.9, "W": 4.6, "Zn": 2.15}}, "run_times": ["r²SCAN+rVV10 relaxation, perturbation theory with a field and Allen–Feldman sums in our DFT code (96 atoms): 634 s on 16 vCPUs (AMD EPYC)."]}